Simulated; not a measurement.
{"property": "adsorption energy", "adsorbate": "Ta(NtBu)(NEt2)3", "adsorbate_name": "(tert-butylimido)tris(diethylamido)tantalum", "adsorbate_formula": "C16H39N4Ta", "surface": "W(110), with half a layer of O in threefold hollows (2×1)", "series": ["Adsorption of compounds of Ta on W(110), with half a layer of O in threefold hollows (2×1), changing the ligands", "Adsorption of Ta(NtBu)(NEt2)3 on metals with adsorbed O, changing the metal, with its usual cover of O"], "definition": "The energy of the slab with one adsorbate, less those of the relaxed clean slab and the free adsorbate, so that a negative one means binding. It has no zero-point, thermal or spin–orbit term.", "method": "Plane-wave PAW DFT, with a dipole correction and Gaussian smearing of 0.2 eV, extrapolated to none. r²SCAN+rVV10 relaxed the slabs at a cutoff of 570 eV with a shifted 2×2 mesh, and their energies are single points with a shifted 3×3 mesh. rev-vdW-DF2 and vdW-DF2 each relaxed the lowest structure and its references again, with no search of its own (so a looser form may be lower in it) and with the slab scaled to its own lattice, at 510 eV (570 for vdW-DF2). The free adsorbate is in a box, at Γ with 0.01 eV of smearing, relaxed from a conformer that the learned potential OrbMol chose. The DFT code's cutoffs are the middle of a smooth edge, and its single points have its search for lower electronic states. The slab's runs have no spin.", "slab": "The slab was cut from the bulk crystal, with 4 atomic layers. The lowest 2 are held at the bulk's places. Its pattern was then repeated in a wider cell. Its cell has 96 W and 12 O, and one adsorbate on one side, which is 0.59 per nm².", "search": "The learned potential PET-MAD with D3 and another learned potential proposed poses from 240 starts and 48 further moves. DFT took a few steps in 10 trials, and went on to relax 4. The search was for the whole molecule, and didn't look for its reactions, whose products may lie much lower. Starts were put in contact, so a barrier may lie between the gas and a structure here.", "known_errors": "This sort of face wasn't checked against measurements. On others r²SCAN+rVV10 mostly bound small adsorbates too strongly, with mean errors of 23% for atoms, radicals and CO on bare metals, 31% for other molecules there and 41% on bare conducting compounds. Against the RPA on its own structures, on Cu, Ru, Mo and TiN, r²SCAN+rVV10 bound molecules more strongly by 0.42 eV on average (44%, in 38 cases), and atoms and radicals by 0.45 eV (12%, in 17). rev-vdW-DF2 did so by 21% and 13%. In 70 random cases, two searches that were at least as thorough as this one differed by over 0.05 eV in five (by up to 1.2 eV, or about 50%), and in a sixth only one of them found a minimum with the molecule whole. So a lower structure is missed in a few per cent or more. In 25 cases, 1.3 to 2 times the area moved the energy by 0.02 eV on average (1%), and 0.19 at most. On ten metallic faces two more held layers moved CO's and O's energies by 0.06 eV on average (2%), and by 0.13 at most.", "notes": ["Relaxed again without the slab, the molecule ended 0.02 eV below its first form in r²SCAN+rVV10, and the energies count from that lower one, which needn't be the lower in the other functionals."], "adsorption_energy_eV": {"r²SCAN+rVV10": -1.8, "rev-vdW-DF2": -1.27, "vdW-DF2": -0.52}, "agreement": "The 3 functionals agree on the sign. They span 1.28 eV, or 71% of r²SCAN+rVV10's value.", "log10_of_the_desorption_rate_per_s": {"about": "Only an estimate, which takes the binding energy for the barrier. Its prefactor of 1e16 per second is assumed, and could be off by two or three powers of ten. Each 0.1 eV of error in the energy is about another, and r²SCAN+rVV10 mostly binds too strongly, so the true rate is probably higher, and may lie outside the range. A reaction may come first.", "150 °C": {"r²SCAN+rVV10": -5, "range_over_the_functionals": [-5, 10]}, "300 °C": {"r²SCAN+rVV10": 0, "range_over_the_functionals": [0, 11]}}, "in_r²SCAN+rVV10": {"geometry": {"about": "A bond here is a distance within 0.4 Å of the sum of two covalent radii, or 0.3 Å with H.", "binding": "Its Ta is bonded to 2 O of the surface; 2 of its N are each bonded to 1 W of the surface; 1 of its H is bonded to 1 W of the surface.", "bonds_to_the_surface": {"adsorbate Ta (which had bonds to 4 N) to surface O (which had bonds to 3 W)": {"ang": [2.34, 2.45], "bond_index_ICOBI": [0.25, 0.19]}, "adsorbate N (which had bonds to 2 C and 1 Ta) to surface W (which had 1 O among its neighbours)": {"ang": [2.38], "bond_index_ICOBI": [0.4]}, "adsorbate H (which had bonds to 1 C) to surface W (which had 1 O among its neighbours)": {"ang": [2.21], "bond_index_ICOBI": [0.05]}, "adsorbate N (which had bonds to 2 C and 1 Ta) to surface W (which had 2 O among its neighbours)": {"ang": [2.65], "bond_index_ICOBI": [0.26]}}, "height_of_its_lowest_N_over_the_outermost_O_ang": 1.34, "its_most_changed_bonds_free_and_adsorbed_ang": {"Ta–N": [[2.007, 2.226], [1.997, 2.169], [1.996, 2.003], [1.776, 1.778]], "C–N": [[1.458, 1.498], [1.458, 1.492], [1.459, 1.486], [1.459, 1.486]], "C–C": [[1.525, 1.504], [1.519, 1.508], [1.534, 1.538], [1.534, 1.537]]}, "largest_move_in_the_slab_but_for_H_ang": {"W": 0.27}, "shortest_distance_to_its_periodic_images_ang": 4.22}, "parts_of_the_energy_eV": {"straining_the_slab": 0.8, "straining_the_adsorbate": 2.54, "between_its_periodic_images_without_the_slab": -0.02, "joining_the_two_in_those_shapes": -5.12}, "rVV10's_term_within_the_whole_eV": -1.81, "bader_charges_e": {"net_on_the_adsorbate's_atoms": 0.3, "at_its_closest_bonds_before_and_after": {"adsorbate Ta (which had bonds to 4 N)": [2.5, 2.56], "surface O (which had bonds to 3 W)": [-1.14, -1.24], "adsorbate H (which had bonds to 1 C)": [-0.02, -0.09], "surface W (which had 1 O among its neighbours)": [0.39, 0.57]}}, "dipole_of_the_free_adsorbate_debye": 1.61, "work_function_clean_and_covered_eV": [5.13, 3.69], "d_band_centre_of_the_clean_site_from_the_fermi_level_eV": {"W": -0.18}, "other_relaxed_structures": [{"binding": "1 of its N is bonded to 1 W of the surface; its Ta is bonded to 1 O of the surface.", "closest_bonds": ["adsorbate N (which had bonds to 2 C and 1 Ta) to surface W (which had 1 O among its neighbours), 2.30 Å", "adsorbate Ta (which had bonds to 4 N) to surface O (which had bonds to 3 W), 2.38 Å"], "energy_from_the_same_zero_eV": -1.71}, {"binding": "Its H is near enough to the surface's W for a long or partial bond.", "closest_bonds": ["adsorbate H (which had bonds to 1 C) to surface W (which had 1 O among its neighbours), 2.32 Å"], "energy_from_the_same_zero_eV": -1.67}, {"binding": "1 of its N is bonded to 1 W of the surface; its Ta is bonded to 1 O of the surface; 1 of its H is bonded to 1 W of the surface; 1 of its C is bonded to 1 W of the surface.", "closest_bonds": ["adsorbate N (which had bonds to 2 C and 1 Ta) to surface W (which had 1 O among its neighbours), 2.26 Å", "adsorbate Ta (which had bonds to 4 N) to surface O (which had bonds to 3 W), 2.42 Å"], "energy_from_the_same_zero_eV": -1.61}], "structure": {"about": "In Å, from the slab's nearest atom, with z along the outward normal.", "cell_ang": [[13.78, 0.0, 0.0], [-3.989, 12.308, 0.0], [0.0, 0.0, 32.0]], "adsorbate": ["Ta 4.13 3.12 2.12", "C 4.18 4.95 5.61", "C 3.01 4.78 4.64", "C 1.89 3.97 5.32", "C 2.45 6.18 4.32", "N 3.46 4.08 3.46", "H 4.56 3.99 5.96", "H 3.87 5.53 6.49", "H 5.00 5.48 5.13", "H 1.63 4.44 6.28", "H 2.19 2.94 5.51", "H 0.99 3.96 4.70", "H 1.71 6.15 3.52", "H 3.24 6.87 4.04", "H 1.96 6.58 5.22", "C 5.96 1.53 5.62", "C 4.73 1.49 4.71", "N 4.96 1.71 3.28", "C 5.91 0.71 2.75", "C 5.58 -0.76 3.01", "H 6.44 2.51 5.62", "H 6.70 0.78 5.33", "H 5.65 1.31 6.64", "H 4.01 2.24 5.05", "H 4.25 0.52 4.85", "H 6.90 0.93 3.16", "H 5.98 0.84 1.68", "H 5.60 -1.02 4.07", "H 6.33 -1.36 2.50", "H 4.61 -1.04 2.60", "C 2.05 0.24 3.09", "C 2.41 0.72 1.69", "N 2.26 2.17 1.38", "C 1.00 2.61 2.06", "C 0.59 4.06 1.90", "H 2.45 -0.76 3.22", "H 0.97 0.19 3.22", "H 2.47 0.88 3.87", "H 1.75 0.13 1.04", "H 3.44 0.42 1.45", "H 0.18 1.96 1.74", "H 1.13 2.43 3.13", "H 0.02 4.22 0.97", "H -0.11 4.33 2.70", "H 1.44 4.74 1.92", "C 4.69 6.59 1.82", "C 5.89 5.71 2.05", "N 5.82 4.33 1.50", "C 7.13 3.69 1.81", "C 7.59 3.77 3.26", "H 4.83 7.54 2.35", "H 3.76 6.13 2.12", "H 4.54 6.90 0.77", "H 6.01 5.62 3.13", "H 6.79 6.20 1.68", "H 7.09 2.65 1.50", "H 7.92 4.16 1.21", "H 8.38 3.04 3.42", "H 7.98 4.76 3.51", "H 6.77 3.54 3.94"], "nearest_atoms_of_the_slab": ["O 0.00 0.00 0.00", "O 6.96 0.03 0.02", "O 5.09 2.05 0.14", "W 5.56 6.97 -1.20", "W 1.70 -0.33 -1.15", "W 0.48 4.86 -1.17", "O 8.43 6.21 0.02", "O 3.38 4.22 0.20", "W 2.29 2.72 -0.93", "O 1.87 -2.05 0.01", "O 1.55 6.23 0.00", "W 7.39 4.90 -1.19", "W 3.17 5.84 -1.15", "O -1.75 2.07 0.01", "O 10.21 4.12 0.02", "O 6.63 8.26 0.01", "W 5.03 3.88 -0.99", "W 4.10 0.76 -1.20", "W 6.76 1.76 -1.12", "W -1.91 3.79 -1.14", "W -0.11 1.72 -1.14", "W 3.75 9.01 -1.21", "W 9.18 2.83 -1.18", "O 4.77 10.29 0.02", "W 5.91 -1.27 -1.18", "W 10.07 5.85 -1.13", "W 8.25 7.91 -1.14", "W -1.32 6.92 -1.18"]}}, "as_the_other_functionals_relaxed_it": {"rev-vdW-DF2": {"lattice_longer_by_percent": 0.3, "binding": "Its Ta is bonded to 2 O of the surface; 1 of its N is bonded to 1 W of the surface; 1 of its H is bonded to 1 W of the surface.", "bond_from_its_Ta_to_O_ang": 2.35}, "vdW-DF2": {"lattice_longer_by_percent": 2.7, "binding": "1 of its N is bonded to 1 W of the surface; its Ta is bonded to 1 O of the surface.", "bond_from_its_N_to_W_ang": 2.39}}, "orbital_levels_from_the_vacuum_eV": {"about": "An empty level within 1.2 eV of the vacuum is left out.", "r²SCAN+rVV10": {"free_adsorbate": {"highest_filled": -4.66}}}, "runs_below": "They are those on the slab with its adsorbate, and any that ran out of memory. The references' had like inputs, and are left out with their warnings. The first steps were stopped after six on purpose, which the DFT code can call a failure.", "run_times": ["relaxations with a learned potential, and not DFT (168 atoms): 55 s on one shared H100.", "search for poses with the learned potential PET-MAD-S 1.6.0 and D3 (168 atoms): 2,706 s on 16 vCPUs (AMD EPYC).", "r²SCAN+rVV10 first steps from several poses in the DFT code, 3 runs (168 atoms): 670 to 1,636 s each on 16 vCPUs (AMD EPYC).", "r²SCAN+rVV10 relaxation, 4 runs (168 atoms): 609 to 1,363 s each on 16 vCPUs (AMD EPYC).", "r²SCAN+rVV10 single point, 4 runs (168 atoms): 438 to 633 s each on 32 vCPUs (AMD EPYC, Intel Xeon).", "rev-vdW-DF2 relaxation (168 atoms): 447 s on 16 vCPUs (AMD EPYC).", "rev-vdW-DF2 single point (168 atoms): 151 s on 32 vCPUs (Intel Xeon).", "vdW-DF2 relaxation (168 atoms): 1,109 s on 16 vCPUs (Intel Xeon).", "vdW-DF2 single point (168 atoms): 223 s on 32 vCPUs (Intel Xeon).", "run in the DFT code that needed more memory: 59 s on 8 vCPUs (Intel Xeon)."]}